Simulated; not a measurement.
{"formula": "CsRbKBi", "space_group": "F-43m", "property": "spin–orbit splittings at the band edges", "method": {"name": "r²SCAN with spin–orbit coupling", "program": "dft", "known_error": "In our tests on 11 semiconductors with no atom heavier than tellurium, r²SCAN's split-off energies were typically 5% under the measured ones (in Carrier and Wei, arXiv:cond-mat/0403409), while its gaps are usually too narrow, and its spin splittings have had only one test against measurement (Sakano et al., arXiv:1205.3005)."}, "notes": ["The bands, and so the gap, were made self-consistent with spin–orbit coupling, with no atom moved.", "The remaining notes are on the crystal's structure and ground state.", "The ground state's two gaps alone don't show whether spin–orbit coupling has inverted the bands.", "Without spin–orbit coupling, the gap in r²SCAN+rVV10 of a compound of Pb, Bi or Po can be far wider than the real one, as it is in PbTe and Bi₂Te₃.", "With spin–orbit coupling a gap in r²SCAN+rVV10 is usually too narrow, unless the bands are inverted, so it needn't be nearer the real one than the gap without."], "caution": "Some of these results are doubtful; see the notes after them.", "values": {"r²SCAN_gap_without_the_coupling_eV": 1.04, "r²SCAN_gap_with_the_coupling_eV": 0.65, "valence_top_at": "X", "conduction_bottom_at": "Γ", "valence_spin_splitting_meV": 0, "valence_spin_splitting_coefficient_α_eV_Å": 0.05, "conduction_spin_splitting_meV": 0, "conduction_spin_splitting_coefficient_α_eV_Å": "under 0.05"}, "structure": {"cell": {"a": 8.823}, "sites": [["Cs", "4a", 0, 0, 0], ["Rb", "4c", 0.25, 0.25, 0.25], ["K", "4d", 0.75, 0.75, 0.75], ["Bi", "4b", 0.5, 0.5, 0.5]], "relaxed_in": "r²SCAN+rVV10", "starting_structure": "a calculated one from the Open Quantum Materials Database"}, "ground_state": {"method": "r²SCAN+rVV10", "program": "dft", "energy_above_hull_meV_per_atom": 1, "magnetic_order": "none"}, "notes_on_the_results": {"notes": ["In so narrow a gap the coupling may have inverted the bands, which this calculation doesn't check.", "Without the coupling, the valence edge at X has three levels within 785 meV. With it, the second pair of levels there lies 563 meV lower than the first, and the third 1.68 eV lower. The closest fit to one threefold level has a split-off energy of 1.22 eV. That doesn't count as a value, since levels so far apart may be unrelated, and fit by chance.", "Without the coupling, the conduction edge isn't a threefold level that lies clear of the other bands, so it gets no split-off energy.", "Spins at the valence edge: the band's two branches lie within 1 meV of each other. Near X they part by 2αk, with a linear coefficient α of 0.05 eV Å across [1 0 0] and next to nothing along it. The two branches carry next to no spin.", "Spins at the conduction edge: the band's two branches lie within 1 meV of each other. Near Γ they have no splitting that is linear in k, or one with a coefficient under 0.05 eV Å."]}, "run_times": {"this_property": ["r²SCAN single point, 2 runs (4 atoms): 7 s (4×4×4 k-mesh) and 8 s (6×6×6 k-mesh) on 4 vCPUs (Intel Xeon).", "r²SCAN single point with band energies, 6 runs (4 atoms, 4×4×4 k-mesh): from 6 s (bands at 12 k-points) to 14 s (bands at 6 k-points) on 4 vCPUs (Intel Xeon), summing to 52 s.", "r²SCAN+SOC single point with band energies (4 atoms, 4×4×4 k-mesh, with a search for the band edges over many further k-points): 12 s on 16 vCPUs (Intel Xeon).", "Together these used 7.7 vCPU-minutes."]}}